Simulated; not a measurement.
{"formula": "SiO2", "space_group": "P3_221", "property": "point defect", "of": {"defect": "P on O's site"}, "method": {"name": "r²SCAN supercell at one k-point, searched from several starting structures in PBEsol, corrected for its size, and set against HSE06's band edges", "program": "VASP 6.6.1, with our DFT code for the band edges and the permittivity, and pydefect 0.10.1 for the correction", "known_error": "This sort of defect wasn't checked systematically, but donors' levels deeper than 0.1 eV were 0.4 eV from measured ones on average, and anion vacancies' 0.6 eV; formation energies were 0.5 eV off for Schottky and Frenkel pairs, nearly all in halides, and a like calculation of neutral oxygen vacancies was 0.8 eV off."}, "notes": ["Charges from +3 to −1 were calculated, in a supercell of 72 atoms whose images lie 9.8 Å apart. There, at one mean-value k-point, away from Γ, VASP relaxed 26 defect structures with PBEsol, and then, with r²SCAN, the best at each charge that the defect held. A relaxation stops, often at its first step in the second functional, once it is predicted to gain under 4 meV more in the first or 8 meV in the second, and that gain is counted. One that runs out of steps may have up to 50 meV left. The size correction (after Kumagai and Oba) uses a static permittivity of 4.4 to 4.6 by axis.", "The remaining notes are on the crystal's structure and ground state.", "The gap in r²SCAN is typically 20 to 30% too narrow, by our tests."], "caution": "Some of these results are doubtful; see the notes after them.", "values": {"stable_charges": null, "transition_levels": null, "formation_energy_with_fermi_level_at_valence_band_top_eV": null, "formation_energy_with_fermi_level_in_mid_gap_eV": null}, "structure": {"cell": {"a": 4.923, "c": 5.418}, "sites": [["Si", "3a", 0.4693, 0, "2/3"], ["O", "6c", 0.1448, 0.7315, 0.5483]], "relaxed_in": "r²SCAN", "starting_structure": "a measured one from the Crystallography Open Database"}, "ground_state": {"method": "r²SCAN", "program": "our DFT code", "energy_above_hull_meV_per_atom": 0, "magnetic_order": "none"}, "notes_on_the_results": {"notes": ["The band edges are HSE06's, by our DFT code, 7.8 eV apart. Aligned by the mean electrostatic potential, HSE06's valence-band top lies 0.88 eV below r²SCAN's, and its conduction-band bottom 0.30 eV above r²SCAN's, whose gap is 6.60 eV with the supercell's settings. Unless it is said below, a deep level stays put while those edges move, so its depth changes by that edge's shift.", "The defect's levels aren't settled, since at a charge of +3 and +1 the whole cell rearranged. Started from the same rearrangement, the perfect supercell gains nothing that matters in PBEsol, so the rearrangement is the defect's own, and reaches too far for this cell.", "The study goes on without counting those runs of the defect, so none of the numbers below is settled. As the Fermi level rises through the gap, the defect's charge goes from +3 to +2, then +1, then 0, then −1. (+3/+2) lies 1.40 eV above the valence-band top and 6.38 eV below the conduction-band bottom. (+2/+1) lies 1.82 eV above the valence-band top and 5.95 eV below the conduction-band bottom. (+1/0) lies 2.11 eV above the valence-band top and 5.66 eV below the conduction-band bottom. (0/−1) lies 4.99 eV above the valence-band top and 2.79 eV below the conduction-band bottom. A missing state could only deepen the acceptor level.", "At a charge of −1, it has 2 Si at 2.08 Å, where O had 2 Si at 1.61 Å, and lies 0.8 Å off the site. At a charge of 0, with one unpaired electron and 75% of the atoms' spin on one P, it has 2 Si at 2.14 to 2.17 Å, where O had 2 Si at 1.61 Å, and lies 0.7 Å off the site. At a charge of +1, it has 2 Si at 2.23 Å, where O had 2 Si at 1.61 Å, and lies 0.8 Å off the site. At a charge of +2, with one unpaired electron and 73% of the atoms' spin on one P, it has 1 O at 1.86 Å and 1 Si at 2.16 Å, where O had 2 Si at 1.61 Å (of which 1 Si is now 3.22 Å away), and lies 1.3 Å off the site, and one Si atom has moved 1.5 Å away from the defect's site. At a charge of +3, it has 2 O at 1.83 to 1.86 Å, where O had 2 Si at 1.61 Å (of which 2 Si are now 2.27 to 3.45 Å away), and lies 1.8 Å off the site, and one Si atom has moved 1.4 Å away from the defect's site.", "Formation energy, not settled: 2.71 eV with the Fermi level in mid-gap (−2.63 eV at the valence-band top and −0.08 eV at the conduction-band bottom), under the conditions of growth that favour the defect most, with chemical potentials, counted from the elements at 0 K, of −0.11 eV for P and −4.41 eV for O, in equilibrium with solid SiP₂ from the Materials Project. Where the energy is below zero, the defect would form until it had moved the Fermi level.", "At a charge of −1 the defect can capture a hole from the valence-band top, which frees 4.99 eV. Its luminescence isn't settled, since its levels aren't, so these numbers are only for information. The atoms then move, by 2.5 amu^½ Å in mass-weighted distance, and give 0.97 eV to phonons, so the emission peaks at 4.02 eV. Of that relaxation, 0.38 eV is the correction for the cell's size, mostly for the ions' polarisation beyond it. The motion and its forces are only those within the cell. By the forces that set off that motion, the phonons' mean energy is 89 meV, and so the Huang–Rhys factor is 11. That makes the band 0.70 eV wide at half its height in the cold, and 0.72 eV at 300 K. The two states' parabolas cross 4.1 eV up, which is the classical barrier to capture without light. Any error in HSE06's gap passes into these energies.", "At a charge of +3, +2 and +1 at least one starting structure didn't settle, or rearranged the whole cell, and is left out.", "These further numbers aren't settled. States at a charge of +3 and +1 aren't counted, since the whole cell rearranged. If they are counted, then by r²SCAN's own states, at +3, +2, +1, 0 and −1, (+3/+1) lies 1.69 eV above the valence-band top, and (+1/0) lies 2.51 eV above the valence-band top.", "No charge more positive than +3 was calculated, though it may reach one, so a level may be missing, and the formation energy too high. Only the nearest neighbours are listed, so longer bonds may be left out.", "No functional gave this defect settled charges or levels, so there are none to compare. The defect wasn't calculated in DD-RSH-CAM."]}, "run_times": {"this_property": ["Our DFT code, r²SCAN single point (9 atoms, 5×5×5 k-mesh): 3 s on 4 vCPUs (AMD EPYC).", "Our DFT code, HSE06 single point with band energies (9 atoms, 4×4×4 k-mesh, bands at 3 k-points): 11 s on 16 vCPUs (AMD EPYC).", "Our DFT code, r²SCAN single point with band energies (9 atoms, 180 k-points, bands at 4 k-points): 4 s on 4 vCPUs (AMD EPYC).", "Our DFT code, r²SCAN DFPT Γ-point phonons, permittivity and Born charges with their ground state (9 atoms, 5×5×5 k-mesh, further k-points of its own for the field's response): 11 s on 16 vCPUs (AMD EPYC).", "pydefect, finite-size charge corrections, 31 runs: 2 to 3 s each on 4 vCPUs (AMD EPYC), summing to 72 s.", "Its runs, timed or not, include those on the perfect crystal, and any on an element, but not those behind its hull of competing phases."]}}